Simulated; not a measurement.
{"formula": "Hf(SeO3)2", "space_group": "P2_1/c", "property": "relaxed structure and formation energy", "method": {"name": "r²SCAN", "program": "dft", "known_error": "On oxides and halides in our tests, it missed measured formation enthalpies by 0.07 eV per atom and volumes by 1% on average. Its competing phases and elements may have used one too. Put on one zero, their energies agreed within 0.13 meV per atom in nine of ten, but about one magnetic run in fifty ended in another state."}, "notes": ["A learned potential took the relaxation's first steps, and DFT finished it. No distortion of lower symmetry was looked for, except any that an order of spins or orbitals brings, so the crystal may be unstable against one.", "The values with spin–orbit coupling rest on a further run, with no atom moved. All the others leave it out.", "The hull is built from a list of measured and predicted phases of these elements, in the same method. Most of those were relaxed by a learned potential and then loosely by DFT, which in a few left the potential's cell as it was.", "In our tests the cohesive energies of 22 transition metals missed by 0.4 eV per atom on average, and a compound carries its elements' errors in proportion.", "A label such as O1 counts that element's sites, in the structure's order.", "The formation energy is relative to hcp Hf, trigonal Se and O₂ molecules.", "Our list of phases has no other structure of this formula, so none was compared.", "The gap in r²SCAN is typically 20 to 30% too narrow, by our tests."], "values": {"formation_energy_eV_per_atom": -1.81, "energy_above_hull_meV_per_atom": 0, "cohesive_energy_eV_per_atom": 4.97, "band_gap_eV": 4.66, "gap_is_direct": true, "least_direct_gap_eV": 4.66, "density_g_per_cm3": 5.08, "volume_Å3_per_atom": 15.7, "magnetic_order": "none", "formation_energy_with_spin_orbit_eV_per_atom": -1.807, "band_gap_with_spin_orbit_eV": 4.64, "least_direct_gap_with_spin_orbit_eV": 4.64, "dimensions_of_bonding": 3, "is_polar": false, "nearest_neighbours_Å": {"Se–O": 1.69, "Hf–O": 2.05}, "neighbours": {"Hf": "6 O (2 at 2.05 and 4 at 2.08 Å) [HfO₆ octahedron, angles 87 to 93°]", "Se": "3 O (1 at 1.69 and 2 at 1.70 Å) [SeO₃ trigonal pyramid]", "O1": "1 Se at 1.69 Å and 1 Hf at 2.08 Å (Se–O–Hf 143°)", "O2": "1 Se at 1.70 Å and 1 Hf at 2.05 Å (Se–O–Hf 149°)", "O3": "1 Se at 1.70 Å and 1 Hf at 2.08 Å (Se–O–Hf 132°)"}, "lowest_mixture_of_other_formulas": [{"formula": "SeO2", "space_group": "P4_2/mbc", "share_of_atoms": 0.667, "formation_energy_eV_per_atom": -0.705, "structure_is_from": "the Materials Project"}, {"formula": "HfO2", "space_group": "P2_1/c", "share_of_atoms": 0.333, "formation_energy_eV_per_atom": -3.802, "structure_is_from": "the Materials Project"}], "energy_above_that_mixture_meV_per_atom": -73}, "structure": {"cell": {"a": 4.967, "b": 8.664, "c": 7.013, "beta": 110.53}, "sites": [["Hf", "2a", 0, 0, 0], ["Se", "4e", 0.351, 0.1337, 0.6651], ["O", "4e", 0.106, 0.0431, 0.7436], ["O", "4e", 0.241, 0.1802, 0.16], ["O", "4e", 0.3576, 0.6428, 0.6167]], "relaxed_in": "r²SCAN", "before_relaxation": {"source": "a guess, made by putting other elements into another crystal's structure, and relaxing or resizing it with learned potentials", "space_group": "P2_1/c", "cell": {"a": 4.965, "b": 8.691, "c": 7.074, "beta": 110.87}, "sites": [["Hf", "2a", 0, 0, 0], ["Se", "4e", 0.3553, 0.1396, 0.6739], ["O", "4e", 0.1054, 0.0517, 0.7494], ["O", "4e", 0.2497, 0.1741, 0.1704], ["O", "4e", 0.3537, 0.6465, 0.6071]]}}, "notes_on_the_results": {"notes": ["Through its 6 O, Hf shares corners with 6 Se. Through its 3 O, Se shares corners with 3 Hf.", "The relaxed crystal is itself among the listed phases, one built by analogy with a form of TiSe₂O₆.", "No moments survive from a start with parallel spins.", "The band gap is direct, at Γ."]}, "run_times": {"relaxation_and_ground_state": ["The learned potential PET-MAD, first guess at the structure, which DFT may not use (18 atoms): 22 s on 4 vCPUs (AMD EPYC).", "r²SCAN single point, 2 runs (18 atoms): 9 s (24 k-points) and 21 s (40 k-points, spin-polarised) on 4 vCPUs (AMD EPYC).", "r²SCAN single point (18 atoms, 144 k-points): 7 s on 16 vCPUs (AMD EPYC).", "r²SCAN relaxation (18 atoms, 40 k-points, 7 steps): 12 s on 16 vCPUs (AMD EPYC).", "r²SCAN single point with band energies (18 atoms, 40 k-points, bands at 100 k-points): 20 s on 16 vCPUs (AMD EPYC).", "r²SCAN single point with band energies (18 atoms, 40 k-points, bands at 22 k-points): 18 s on 4 vCPUs (AMD EPYC).", "r²SCAN+SOC single point with band energies (18 atoms, 24 k-points, bands at 12 k-points): 19 s on 16 vCPUs (AMD EPYC).", "Together these used 20 vCPU-minutes."]}}